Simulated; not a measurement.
{"formula": "Ni3Cu2Zn2", "space_group": "C2/m", "property": "plasma frequency and Fermi velocity", "method": {"name": "r²SCAN", "program": "The DFT code and BoltzTraP2 26.3.1", "known_error": "In our tests on 28 metals, its plasma frequencies missed the measured ones by 13% in the median and were mostly too high, most of all in the magnets Fe and FeSn, at 1.7 and 2.6 times the measured."}, "notes": ["BoltzTraP2 interpolated the bands from 1876 irreducible k-points. The sums over the Fermi surface are at 300 K, without spin–orbit coupling. The plasma frequency is Drude's, unscreened. All electrons are taken to have one mean free path λ, which isn't calculated. Correlations that make electrons heavier are left out.", "These are the figures of the magnetic order that is given, and can change much with that order."], "caution": "The crystal's structure or ground state is in some doubt; see the notes after the results.", "values": {"plasma_frequency_eV": 5.56, "rms_fermi_velocity_1e5_m_per_s": 4.81, "resistivity_times_mean_free_path_1e-16_ohm_m2": 9.07, "lowest_plasma_frequency_eV": 5.48, "highest_plasma_frequency_eV": 5.61, "resistivity_times_mean_free_path_along_best_axis_1e-16_ohm_m2": 8.9, "resistivity_times_mean_free_path_along_worst_axis_1e-16_ohm_m2": 9.39, "spin_polarisation_of_current_percent": 48}, "structure": {"cell": {"a": 7.905, "b": 3.598, "c": 5.68, "beta": 98.24}, "sites": [["Ni", "2a", 0, 0, 0], ["Ni", "4i", 0.2831, 0, 0.8601], ["Cu", "4i", 0.1441, 0, 0.4259], ["Zn", "4i", 0.4277, 0, 0.2736]], "relaxed_in": "r²SCAN", "starting_structure": "a calculated one from the Alexandria database"}, "ground_state": {"method": "r²SCAN", "program": "dft", "energy_above_hull_meV_per_atom": 53, "magnetic_order": "ferromagnetic", "kind_of_order_is_decided_in_this_method": false}, "notes_on_the_results": {"notes": ["The plasma frequency is 5.61 eV along b, 5.57 at 2° from c and 5.48 at 2° from the normal to the bc plane, with a root mean square of 5.56.", "The resistivity times λ is 8.90 × 10⁻¹⁶ Ω m² normal to the ab plane, 8.94 along b and 9.39 along a, with a harmonic mean of 9.07.", "The mean plasma frequency is 4.78 eV for the majority spin and 2.84 eV for the minority spin, which add in squares. In these sums the two spins have 0.21 and 0.38 states per eV and atom, with root-mean-square velocities of 6.96 and 3.06 × 10⁵ m/s. With one relaxation time, the current's spin polarisation is 48%, in favour of the majority spin.", "The remaining notes are on the crystal's structure and ground state.", "The magnetic order is undecided, since the lowest states are too close to rank with confidence. DFT often gives a metal weak moments that the real one lacks, so this one's may not be real."]}, "run_times": {"this_property": ["r²SCAN single point with band energies, 8 runs (7 atoms, 1,440 k-points, spin-polarised): from 27 s (bands at 264 k-points) to 35 s (bands at 385 k-points) on 16 vCPUs (AMD EPYC), summing to 4.1 min.", "BoltzTraP2, band interpolation and Boltzmann transport, 3 runs (7 atoms, 11 bands): from 27 s (264 irreducible k-points) to 34 s (1,876 irreducible k-points) on 4 vCPUs (Intel Xeon), summing to 88 s.", "Together these used 71 vCPU-minutes."]}}